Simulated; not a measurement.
{"formula": "TiMnGa2", "space_group": "P4/mmm", "property": "electric field gradients and quadrupole couplings", "method": {"name": "r²SCAN", "program": "dft", "known_error": "In our tests on 74 crystals, none a known magnet or with a U, 83 quadrupole couplings lay typically 10% from the measured ones, but small ones can be far off, and in four salts with nearly degenerate d orbitals Fe's Mössbauer splittings were mostly 1.6 to 3 times too large."}, "notes": ["The gradients are for atoms at rest. Vzz is the tensor's principal value of largest size. A coupling is the size of eQVzz/h, for the isotope's tabulated quadrupole moment Q (Stone, IAEA, INDC(NDS)-0833, 2021).", "The gradients are those of the magnetic state, whose order, uneven filling of the orbitals or slight distortion can give a site a gradient or an asymmetry that the structure's symmetry forbids. Where it makes a site's atoms differ, the largest is given. An NQR line leaves out the hyperfine field of that order, which would split it.", "The remaining notes are on the crystal's structure and ground state.", "r²SCAN can give a metal moments that are too large, or that the real one lacks, and can choose the wrong order."], "caution": "Some of these results are doubtful; see the notes after them.", "structure": {"cell": {"a": 2.786, "c": 7.633}, "sites": [["Ti", "1a", 0, 0, 0], ["Mn", "1b", 0, 0, 0.5], ["Ga", "2h", 0.5, 0.5, 0.2592]], "relaxed_in": "r²SCAN", "starting_structure": "a calculated one from the Alexandria database"}, "values": {"sites": {"Ti": {"Vzz_1e21_V_per_m2": 3.18, "asymmetry": 0.0, "isotope": "49Ti", "quadrupole_coupling_size_MHz": 19.0, "highest_NQR_line_MHz": 4.06}, "Mn": {"Vzz_1e21_V_per_m2": 4.14, "asymmetry": 0.0, "isotope": "55Mn", "quadrupole_coupling_size_MHz": 33.1, "highest_NQR_line_MHz": 9.92}, "Ga": {"Vzz_1e21_V_per_m2": -6.44, "asymmetry": 0.0, "Vzz_axis": "along c", "isotope": "69Ga", "quadrupole_coupling_size_MHz": 26.6, "highest_NQR_line_MHz": 13.3}}}, "ground_state": {"method": "r²SCAN", "program": "dft", "energy_above_hull_meV_per_atom": 37, "magnetic_order": "ferromagnetic", "kind_of_order_is_decided_in_this_method": false}, "notes_on_the_results": {"notes": ["By Löwdin's projections, Ga's p orbital along the axis of Vzz holds 1.00 electrons, and the two across it 0.79 each on average. These counts move charge from anions to cations, so they compare only between sites with like neighbours, and to about 0.03 electron. In our tests such counts followed large changes of a gradient, but not always those of about 10%.", "At Ti and Mn, a coarser mesh of k-points may change the gradient by up to a quarter, or by 0.04 × 10²¹ V/m² where it is small.", "The remaining notes are on the crystal's structure and ground state.", "The crystal lies 37 meV per atom above another structure of this formula, one from Alexandria in space group P4/mmm too but with its atoms arranged differently.", "The magnetic order is undecided, since the lowest states are too close to rank with confidence."]}, "run_times": {"this_property": ["r²SCAN single point with electric field gradients, 2 runs (4 atoms, spin-polarised): 42 s (6,776 k-points) and 82 s (16,820 k-points) on 16 vCPUs.", "r²SCAN single point (4 atoms, 3,468 k-points, spin-polarised): 54 s on 4 vCPUs (AMD EPYC).", "Together these used 37 vCPU-minutes."]}}